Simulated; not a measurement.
{"formula": "Rb2Al2As2O7", "space_group": "P-3m1", "property": "electric field gradients and quadrupole couplings", "method": {"name": "r²SCAN", "program": "dft", "known_error": "In our tests on 74 crystals, 83 quadrupole couplings of various elements lay typically 10% from the measured ones, and within 25% four times in five, though small ones can be far off."}, "notes": ["The gradients are for atoms at rest. Vzz is the tensor's principal value of largest size. A coupling is the size of eQVzz/h, for the isotope's tabulated quadrupole moment Q (Stone, IAEA, INDC(NDS)-0833, 2021). A site's number counts its element's sites in the structure's order.", "The remaining notes are on the crystal's structure and ground state.", "The gap in r²SCAN is typically 20 to 30% too narrow, by our tests."], "structure": {"cell": {"a": 5.495, "c": 8.566}, "sites": [["Rb", "2d", "1/3", "2/3", 0.4065], ["Al", "2c", 0, 0, 0.1975], ["As", "2d", "1/3", "2/3", 0.8294], ["O", "1a", 0, 0, 0], ["O", "6i", 0.1727, 0.8273, 0.7222]], "relaxed_in": "r²SCAN", "starting_structure": "a calculated one, made by putting other elements into a structure from the Materials Project or the Crystallography Open Database and relaxing it with the learned potential PET-OMat"}, "values": {"sites": {"Rb": {"Vzz_1e21_V_per_m2": 2.0, "asymmetry": 0.0, "isotope": "87Rb", "quadrupole_coupling_size_MHz": 6.45, "highest_NQR_line_MHz": 3.23}, "Al": {"Vzz_1e21_V_per_m2": -1.54, "asymmetry": 0.0, "isotope": "27Al", "quadrupole_coupling_size_MHz": 5.47, "highest_NQR_line_MHz": 1.64}, "As": {"Vzz_1e21_V_per_m2": -25.2, "asymmetry": 0.0, "Vzz_axis": "along c", "isotope": "75As", "quadrupole_coupling_size_MHz": 190, "highest_NQR_line_MHz": 94.8}, "O1": {"Vzz_1e21_V_per_m2": 3.65, "asymmetry": 0.0, "isotope": "17O", "quadrupole_coupling_size_MHz": 2.26, "highest_NQR_line_MHz": 0.678}, "O2": {"Vzz_1e21_V_per_m2": 9.44, "asymmetry": 0.17, "isotope": "17O", "quadrupole_coupling_size_MHz": 5.84, "highest_NQR_line_MHz": 1.74}}}, "ground_state": {"method": "r²SCAN", "program": "dft", "energy_above_hull_meV_per_atom": 0, "magnetic_order": "none"}, "notes_on_the_results": {"notes": ["By Löwdin's projections, As's p orbital along the axis of Vzz holds 1.01 electrons, and the two across it 0.58 each on average. These counts move charge from anions to cations, so they compare only between sites with like neighbours, and to about 0.03 electron. In our tests such counts followed large changes of a gradient, but not always those of about 10%."]}, "run_times": {"this_property": ["r²SCAN single point with electric field gradients (13 atoms, 240 k-points): 17 s on 4 vCPUs (Intel Xeon).", "r²SCAN single point (13 atoms, 240 k-points): 21 s on 4 vCPUs (Intel Xeon).", "Together these used 2.5 vCPU-minutes."]}}